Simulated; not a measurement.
{"formula": "Sr2UTiS6", "space_group": "C2/m", "property": "magnetic ground state among collinear orders", "method": {"name": "r²SCAN", "program": "dft", "known_error": "On compounds of Ce, Yb and the actinides in our tests, it told rightly whether a magnet has a net moment or is an antiferromagnet in 29 of 41, and gave moments to 30 of 43 that have no magnetic order. Its competing phases and elements may have used any of our builds. Put on one zero, their energies agreed within 0.13 meV per atom in nine of ten, but about one magnetic run in fifty ended in another state."}, "notes": ["The moments are spins alone, and a site's is that within a sphere whose radius is about 0.4 of its atom's shortest bond.", "A label such as S1 counts that element's sites, in the structure's order.", "The values with spin–orbit coupling rest on a further run, with no atom moved and the spins started along c. All the others leave it out. A small change in an actinide's spin doesn't show that the coupling matters little.", "The polarisation is averaged over about 0.1 eV.", "A partly filled 5f shell has several states in r²SCAN, and a calculation can end in one that is up to 0.1 eV per atom above the lowest, with another gap and another ranking of the magnetic orders.", "The moments on uranium are the spins alone, without the orbital moment, which opposes the spin and is usually as large or larger. The real moments on uranium, and their order, may be quite different, or they may vanish.", "Without a U, r²SCAN can turn an insulating sulfide or selenide with moments into a metal, as r²SCAN did GaV₄S₈ in our tests, though most such metals had no gap in HSE06 either.", "r²SCAN can give a metal moments that are too large, or that the real one lacks, and can choose the wrong order."], "caution": "Some of these results are doubtful; see the notes after them.", "values": {"magnetic_order": "ferromagnetic", "kind_of_order_is_decided_in_this_method": true, "net_moment_μB_per_formula_unit": 2.0, "magnetisation_T": 0.097, "site_moments_μB": {"U": 1.47, "Ti": 0.5, "S1": -0.06, "S2": -0.05}, "spin_polarisation_at_fermi_level_percent": 100, "whole_band_gap_of_the_insulating_spin_eV": 1.74, "with_spin_orbit": {"sizes_of_spin_moments_μB": {"U": 1.34, "Ti": 0.51}, "net_spin_moment_μB_per_formula_unit": 1.91}, "without_it_on_the_same_k_points": {"sizes_of_spin_moments_μB": {"U": 1.47, "Ti": 0.5}, "net_spin_moment_μB_per_formula_unit": 2.0}, "list_of_orders": [{"order": "parallel spins", "energy_meV_per_magnetic_atom": 0}, {"order": "spins opposed in none of the Ti–U pairs at 4.89 Å, half at 4.96 Å and all of the U–U pairs at 7.04 Å", "energy_meV_per_magnetic_atom": 14.8}, {"order": "spins opposed in all of the Ti–U pairs at 4.89 Å, none at 4.96 Å and none of the U–U pairs at 7.04 Å", "energy_meV_per_magnetic_atom": 19.1}]}, "structure": {"cell": {"a": 11.942, "b": 6.982, "c": 7.041, "beta": 125.02}, "sites": [["Sr", "4i", 0.2464, 0, 0.7277], ["U", "2a", 0, 0, 0], ["Ti", "2d", 0, 0.5, 0.5], ["S", "4i", 0.2591, 0, 0.1622], ["S", "8j", 0.0535, 0.2567, 0.3126]], "relaxed_in": "r²SCAN", "starting_structure": "a calculated one from the Alexandria database"}, "ground_state": {"method": "r²SCAN", "program": "dft", "energy_above_hull_meV_per_atom": 69}, "notes_on_the_results": {"notes": ["By their coarse meshes of k-points, the list's energies can be several meV off.", "The pairs that S bridges at over 140° are Ti–S–U at 4.89 Å (149°) and 4.96 Å (156°).", "This is the lowest state found from 11 collinear starts. The list's distances and energies, per U or Ti atom, are from rougher runs with fewer k-points, on the structure relaxed from parallel spins. With the full k-points, and relaxed only where that promised a gain, the best other state lies 15.0 meV per U or Ti atom higher. The list leaves out further states, from +21 up.", "It is a half-metal, with its gap in the minority spin. r²SCAN puts the filled 5f levels of uranium too high and the empty ones too low, which can close a gap, and then makes its magnetic order and spin polarisation unreliable."]}}